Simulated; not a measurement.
{"formula": "Ti6CN", "space_group": "P-31c", "property": "orbital make-up of the electronic states", "method": {"name": "r²SCAN, with Löwdin's projections of the states", "program": "our DFT code", "known_error": "In our tests on 61 crystals, our DFT code and VASP agreed within 0.05 eV on a centre and 1 point on a share nine times in ten, but another choice of orbitals often changes a share by 10 to 60% of itself, and typically moves a centre by 0.1 eV, or by 0.3 for an early metal's d and 0.7 for a metal's p."}, "notes": ["Our DFT code projects the states on free atoms' orbitals, made orthogonal by Löwdin's method, and our own script averages over energy, so counts and shares are approximate.", "A shell's centre is the mean energy of the middle 80% of its filled states, over all its element's atoms, and its marks are the means around their 10% and 90% points. Its count includes its share of the bonds, so a formally empty shell has one too.", "What a shell has below the lowest energy that is counted, as in the 2s bands of N, O and F, is left out, so its count can be short.", "Energies are from the Fermi level, and states are counted down to −12 eV. A shell may have gaps between its marks, so its centre is a mean and needn't be a level. Weight in a distant band can pull a mark far out, and the centre too.", "Densities of states are of both spins, and are converged to about 5%, except beside narrow peaks and in dips. Those at the Fermi level are averaged over about 0.1 eV, so beside a steep edge they take in its tail.", "The rest of the states lies in shells that aren't named, such as most elements' outer s, or in no orbital, as between the atoms. Most metals' empty p shells aren't projected on, so their neighbours' counts and shares take in part of that weight."], "values": {"filled_shells": {"Ti 3d": {"electrons_per_atom": 2.8, "centre_eV": -1.41, "lower_mark_eV": -4.6, "upper_mark_eV": -0.2}, "C 2p": {"electrons_per_atom": 3.4, "centre_eV": -3.38, "lower_mark_eV": -4.6, "upper_mark_eV": -1.7}, "N 2p": {"electrons_per_atom": 4.2, "centre_eV": -5.12, "lower_mark_eV": -5.6, "upper_mark_eV": -3.1}}, "states_at_the_fermi_level_per_eV_per_atom": 0.75, "mean_states_per_eV_per_atom_in_ranges_from_the_fermi_level": {"−1.5 to 0 eV": 1.11, "−0.3 to 0 eV": 1.21, "0 to 0.3 eV": 0.47, "0 to 1.5 eV": 0.85}, "shares_at_the_fermi_level_percent": {"Ti 3d": 89, "C 2p": 2, "N 2p": 1, "the rest": 8}, "states_at_the_fermi_level_per_eV_per_atom_of_its_element": {"Ti 3d": 0.89, "C 2p": 0.13, "N 2p": 0.084}}, "structure": {"cell": {"a": 5.178, "c": 9.72}, "sites": [["Ti", "12i", 0.0103, 0.3317, 0.1235], ["C", "2c", "1/3", "2/3", 0.25], ["N", "2b", 0, 0, 0]], "relaxed_in": "r²SCAN", "starting_structure": "a calculated one from the Alexandria database"}, "ground_state": {"method": "r²SCAN", "program": "our DFT code", "energy_above_hull_meV_per_atom": 58, "magnetic_order": "none"}, "notes_on_the_results": {"notes": ["Within 1.5 eV of the Fermi level the density of states, per eV and atom and averaged over about 0.1 eV, is highest (1.38) at −0.90 eV. It stays above half of that from −1.68 to +0.03 eV. Within 1.5 eV of the Fermi level it is lowest (0.41) at +0.20 eV."]}, "run_times": {"this_property": ["Our DFT code, r²SCAN single point with density of states (16 atoms, 256 k-points, 1,575-point k-mesh for the density of states): 17 s on 16 vCPUs (AMD EPYC)."]}}